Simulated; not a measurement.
{"formula": "Rb3Np3VS8", "space_group": "R-3m", "property": "refractive index and optical absorption", "method": {"name": "r²SCAN+rVV10 by independent particles, moved to HSE06's gap, without excitons, local fields, phonons or spin–orbit coupling", "program": "dft", "known_error": "In our test on PbTe, whose gap spin–orbit coupling nearly closes, this method falsely made it a solar cell of 28% efficiency."}, "notes": ["Spin–orbit coupling, which is left out, splits a partly filled f shell, and may change the gap and this spectrum markedly.", "HSE06 can open a false gap in a magnetic chalcogenide, pnictide or intermetallic compound of V, Cr, Fe, Co or Ni that is really a metal, or make a real gap far too wide: in one of our tests three times the measured one.", "The onsets share the error of HSE06's gap. We have no test on such magnets, and in our tests on four magnetic dioxides of actinides HSE06 missed the measured gap by 0.3 eV on average.", "Coordinates of k are in the reciprocal axes of the conventional cell.", "The remaining notes are on the crystal's structure and ground state.", "A partly filled 5f shell has several states in r²SCAN, and a calculation can end in one that is up to 0.1 eV per atom above the lowest, with another gap and another ranking of the magnetic orders.", "The ground state's moments on neptunium are the spins alone, without the orbital moments that spin–orbit coupling brings. The real moments on neptunium, and their order, may be quite different, or they may vanish.", "r²SCAN puts the filled 5f levels of neptunium too high and the empty ones too low, so the real gap may be much wider than r²SCAN's.", "The ground state's two gaps alone don't show whether spin–orbit coupling has inverted the bands.", "With spin–orbit coupling a gap in r²SCAN+rVV10 is usually too narrow, unless the bands are inverted, so it needn't be nearer the real one than the gap without.", "r²SCAN+rVV10 can choose the wrong magnetic order, or give one to a crystal that really has none."], "caution": "Some of these results are doubtful; see the notes after them.", "structure": {"cell": {"a": 7.919, "c": 23.248}, "sites": [["Rb", "9d", 0.5, 0, 0.5], ["Np", "9e", 0.5, 0, 0], ["V", "3a", 0, 0, 0], ["S", "6c", 0, 0, 0.2673], ["S", "18h", 0.159, 0.841, 0.0608]], "relaxed_in": "r²SCAN+rVV10", "starting_structure": "a calculated one from the Alexandria database"}, "values": {"refractive_index_at_long_wavelengths": 2.57, "electronic_permittivity": 6.72, "refractive_index_at_589_nm": 1.75, "refractive_index_at_589_nm_by_polarisation": {"across c": 1.57, "along c": 2.15}, "birefringence_at_long_wavelengths": 0.866, "birefringence_at_589_nm": 1.017, "abbe_number": null, "onset_of_direct_absorption_at_1_per_μm_eV": 1.23, "onset_above_band_gap_eV": 0.06, "onset_of_direct_absorption_at_10_per_μm_eV": 1.4, "direct_absorption_at_589_nm_per_μm": 10, "efficiency_of_an_ideal_solar_cell_0.5_μm_thick_by_direct_absorption_percent": 31.0}, "ground_state": {"method": "r²SCAN+rVV10", "program": "dft", "energy_above_hull_meV_per_atom": 47, "magnetic_order": "ferromagnetic", "kind_of_order_is_decided_in_this_method": false}, "notes_on_the_results": {"notes": ["Spin–orbit coupling takes much of r²SCAN+rVV10's gap, so this spectrum, which lacks it, may be far from the real one.", "Every transition is moved up by 0.85 eV, which makes the least direct gap 1.23 eV, as in HSE06. The band gap in HSE06 is 1.17 eV, and without phonons nothing is absorbed between the two.", "The transition across r²SCAN+rVV10's least direct gap, at the zone-boundary point k = (0, 0.5, 1), is weak: its Kane energy 2|p|²/m is 0.05 eV, as a mean over polarisations (0.07 across c and 0.00 along c). No transition at that point up to 3.0 eV higher has a mean Kane energy of 1 eV.", "Some polarisation reaches 1 per μm at 1.23 eV, and at 1.71 eV all of them do, a spread of 0.49 eV. By axis, it is first reached at 1.23 eV across c and 1.64 eV along c.", "Up to 8 eV, the mean ε₂, smoothed by 0.1 eV, has peaks of 7.4 at 1.7 eV, 1.5 at 2.6 eV and 5.2 at 5.6 eV.", "Light of 589 nm lies above the direct gap, so the index there is the real part of a complex one, which we haven't tested and which can change fast with the wavelength. The mean index rises by 0.3879 from 656 to 486 nm, for an Abbe number of 1.9, which doesn't count, since the crystal absorbs at or near those wavelengths.", "The mean indices, the absorption, its onsets and the efficiency are from n and k averaged over the three principal polarisations, whose permittivities are the eigenvalues of the complex tensor. The electronic permittivity is the mean of those eigenvalues in the static limit, and so needn't be the mean index squared. At 589 nm the three polarisations have indices of 1.14, 1.97 and 2.15, and coefficients 4πk/λ of 20, 10 and 0.64 per μm. The calculated state has less symmetry than the space group, so the principal polarisations aren't those that the space group singles out, and this spectrum is that of one domain. A figure across c is from ε averaged over that plane. The onsets that are given for single polarisations are for linear ones, which needn't be these. Where the polarisations differ much, a real film or powder can be far from their mean, depending on its grains' size and orientation.", "Sunlight (AM1.5G) offers 41.6 mA/cm² above the band gap of 1.17 eV, of which a film 500 nm thick on a mirror, with no reflection at its front, absorbs 38.6 by direct transitions. With only the radiative loss of a perfect absorber with that gap, a film's efficiency would be 31.0%. That is as uncertain as the absorption near the edge.", "The shift exceeds the gap that it corrects, so the strength of the absorption near the edge is uncertain. Where that absorption is strong, the index is uncertain too, even at long wavelengths. In a magnet one shift for all transitions is crude, and those within an ion's own shell, which colour many such crystals, are missing. Its magnetic order, with its orbitals, has less symmetry than the given structure, and so adds to any difference between polarisations. Domains, or warmth, would average that part out. With Np, spin–orbit coupling could lower the edge by anything from almost nothing to about 1.2 eV, and no value from this spectrum is corrected for that. If p, d or f levels of Np form a band edge, spin–orbit coupling mixes them, which can brighten a weak or forbidden transition, though not one that parity forbids, and can shrink the spread between polarisations. r²SCAN+rVV10 misplaces the f levels of Np, so the transitions from or to them are unreliable.", "The order of its orbitals, or a slight distortion, splits polarisations that the given structure makes alike, so the spread of the onsets is unsure, and the birefringence may owe something to that order.", "The remaining notes are on the crystal's structure and ground state.", "The magnetic order is undecided, since an order that lay near or below parallel spins in rougher runs has no final run on this structure.", "A distortion to a lower symmetry strains the crystal by up to 0.4% and shifts atoms by up to 0.04 Å, which is averaged out in the structure that is given."]}, "run_times": {"this_property": ["HSE06 single point with band energies, 2 runs (15 atoms, 3×3×3 k-mesh, bands at 5 k-points, spin-polarised): 12 to 44 min each on 16 vCPUs (Intel Xeon).", "PBEsol+U single point, 6 runs (15 atoms, 9 k-points, spin-polarised): 11 s to 1.9 min each on 4 vCPUs (AMD EPYC), summing to 3.5 min.", "PBEsol+U search for the lowest filling of the orbitals (15 atoms, 9 k-points, spin-polarised, light settings): 3.5 min on 4 vCPUs (AMD EPYC).", "r²SCAN+rVV10 single point with independent-particle optics, with its SCF unconverged, 2 runs (15 atoms, 320 k-points, spin-polarised): 11 min (1 k-point for the optics, 61 empty bands) and 14 min (116 empty bands) on 16 vCPUs (Intel Xeon).", "r²SCAN+rVV10 single point with independent-particle optics, 2 runs (15 atoms, 320 k-points, spin-polarised): 10 min (1 k-point for the optics, 61 empty bands) and 44 min (116 empty bands, k·p interpolation between the k-points) on 32 vCPUs (Intel Xeon).", "Together these used 51 vCPU-hours."]}}